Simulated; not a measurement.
{"formula": "MgMn2V2O8", "space_group": "Amm2", "property": "band gap", "method": {"name": "HSE06, without phonons or spin–orbit coupling", "program": "dft", "known_error": "In our tests on 44 magnetic insulators of 3d metals, HSE06 missed the measured gap, mostly an edge of absorption, by 0.7 eV on average, and was usually too wide."}, "notes": ["Whether the gap is direct is judged in the zone of the magnetic cell, which is twice as large as the crystal's primitive cell and folds its bands.", "Excitations within a partly filled d shell can absorb light far below this gap.", "The remaining notes are on the crystal's structure and ground state.", "r²SCAN+U can choose the wrong magnetic order, or give one to a crystal that really has none."], "caution": "The crystal's structure or ground state is in some doubt; see the notes after the results.", "values": {"band_gap_eV": 3.37, "gap_type": "indirect", "least_direct_gap_eV": 3.49, "sizes_of_the_largest_moments_within_atomic_spheres_μB": {"Mn": 4.16}}, "structure": {"cell": {"a": 6.418, "b": 5.751, "c": 8.754}, "sites": [["Mg", "2a", 0, 0, 0], ["Mn", "4c", 0.2586, 0, 0.3414], ["V", "2a", 0, 0, 0.6893], ["V", "2b", 0.5, 0, 0.9838], ["O", "4c", 0.2067, 0, 0.5769], ["O", "4c", 0.2753, 0, 0.0947], ["O", "4d", 0, 0.2372, 0.822], ["O", "4e", 0.5, 0.2424, 0.8709]], "relaxed_in": "r²SCAN+U (U = 1.7 eV on Mn and 1 eV on V)", "starting_structure": "a calculated one from the Materials Project"}, "ground_state": {"method": "r²SCAN+U", "program": "dft", "energy_above_hull_meV_per_atom": 67, "band_gap_eV": 2.36, "magnetic_order": "antiferromagnetic"}, "notes_on_the_results": {"notes": ["The remaining notes are on the crystal's structure and ground state.", "Learned potentials relaxed some other structures of this formula and put them higher, and DFT didn't calculate them, so one may still be lower."]}, "run_times": {"this_property": ["HSE06 single point with band energies (26 atoms, 24 k-points, bands at 5 k-points, spin-polarised): 61 s on 16 vCPUs (AMD EPYC)."]}}